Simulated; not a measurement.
{"formula": "Sr2MgMoO6", "space_group": "I4/m", "property": "electronic permittivity and Born charges", "method": {"name": "HSE06 perturbation theory, with the ions held, on the structure from r²SCAN", "program": "dft", "known_error": "In our tests of HSE06 on 19 crystals without moments, the electronic permittivity was typically 2% from the measured one, and at worst 35% too low."}, "notes": ["The indices and the reflectance, at normal incidence, hold well below the gap and above the vibrations, and the polarisability is by Clausius and Mossotti's relation. A single permittivity is a mean over directions, and the single index and the reflectance follow from the mean electronic permittivity. The principal indices are listed lowest first, and the birefringence is their spread.", "Tensors have x along a and y in the plane of a and b, and a Born tensor is that of the atom at its site's listed position, with a row for each direction of the field. An element's sites are numbered in the structure's order.", "The structure's stability wasn't tested in HSE06.", "The remaining notes are on the crystal's structure and ground state.", "A measured crystal that otherwise matches it is reported with a distortion to a lower symmetry, which the calculated one lacks.", "The gap in r²SCAN is typically 20 to 30% too narrow, by our tests."], "structure": {"cell": {"a": 5.559, "c": 7.96}, "sites": [["Sr", "4d", 0, 0.5, 0.25], ["Mg", "2a", 0, 0, 0], ["Mo", "2b", 0, 0, 0.5], ["O", "4e", 0, 0, 0.259], ["O", "8h", 0.2239, 0.2946, 0]], "relaxed_in": "r²SCAN", "starting_structure": "a calculated one from the Materials Project"}, "values": {"electronic_permittivity": 4.16, "refractive_index": 2.04, "principal_refractive_indices": [2.037, 2.037, 2.045], "birefringence": 0.007, "reflectance_below_the_gap": 0.117, "electronic_polarisability_Å3_per_formula_unit": 15.1, "electronic_permittivity_tensor": [[4.15, 0, 0], [0, 4.15, 0], [0, 0, 4.18]], "born_charges_e": [{"site": "Sr", "mean": 2.54, "tensor": [[2.5, -0.09, 0], [0.09, 2.5, 0], [0, 0, 2.62]]}, {"site": "Mg", "mean": 2.89, "tensor": [[2.88, 0.22, 0], [-0.22, 2.88, 0], [0, 0, 2.91]]}, {"site": "Mo", "mean": 6.97, "tensor": [[6.98, 0.05, 0], [-0.05, 6.98, 0], [0, 0, 6.96]]}, {"site": "O1", "mean": -2.49, "tensor": [[-1.8, -0.06, 0], [0.06, -1.8, 0], [0, 0, -3.86]]}, {"site": "O2", "mean": -2.49, "tensor": [[-3.23, -1.0, 0], [-1.01, -2.4, 0], [0, 0, -1.85]]}]}, "ground_state": {"method": "r²SCAN", "program": "dft", "energy_above_hull_meV_per_atom": 0, "magnetic_order": "none"}, "run_times": {"this_property": ["HSE06 single point (10 atoms, 4×4×4 k-mesh): 15 s on 16 vCPUs (AMD EPYC).", "HSE06 DFPT permittivity and Born charges with their ground state (10 atoms, 4×4×4 k-mesh, 4×4×4 k-mesh for the field's response in a reduced basis, 3×3×3 k-mesh for the exact exchange in that response): 6.3 min on 16 vCPUs (AMD EPYC).", "Together these used 1.7 vCPU-hours."]}}